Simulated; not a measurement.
{"formula": "MgMn2Fe2(PO4)4", "space_group": "P1", "property": "altermagnetism and spin splitting", "method": {"name": "r²SCAN+U (U = 1.7 eV on Mn and 2.5 eV on Fe)", "program": "dft", "known_error": "Its classing of a given order agreed with a second analysis for all 137 antiferromagnets in our tests, so it is as sure as the calculated order and structure."}, "notes": ["These values belong to the calculated collinear order, which may well not be the real one, and another order would have others.", "The remaining notes are on the crystal's structure and ground state.", "In our tests on oxides, the gap in r²SCAN with a U missed measured ones by 0.5 eV on average, and was about as often too wide as too narrow.", "r²SCAN+U can choose the wrong magnetic order, or give one to a crystal that really has none."], "caution": "The crystal's structure or ground state is in some doubt; see the notes after the results.", "structure": {"cell": {"a": 4.801, "b": 6.03, "c": 10.11, "alpha": 90.54, "beta": 92.73, "gamma": 90.66}, "sites": [["Mg", "1a", -0.0028, 0.0006, 0.0005], ["Mn", "1a", 0.4796, 0.277, 0.7734], ["Mn", "1a", 0.9401, 0.7766, 0.7042], ["Fe", "1a", 0.0604, 0.2552, 0.2899], ["Fe", "1a", 0.5234, 0.7433, 0.2292], ["P", "1a", 0.1053, 0.7599, 0.3991], ["P", "1a", 0.4139, 0.7477, 0.9102], ["P", "1a", 0.5799, 0.2502, 0.0936], ["P", "1a", 0.8988, 0.2687, 0.5991], ["O", "1a", 0.1808, 0.7675, 0.5444], ["O", "1a", 0.2396, 0.5582, 0.326], ["O", "1a", 0.246, 0.9508, 0.3201], ["O", "1a", 0.2124, 0.2537, 0.6285], ["O", "1a", 0.2518, 0.9439, 0.8436], ["O", "1a", 0.2641, 0.2277, 0.096], ["O", "1a", 0.2989, 0.5372, 0.8391], ["O", "1a", 0.3124, 0.7582, 0.0539], ["O", "1a", 0.6876, 0.2424, 0.9508], ["O", "1a", 0.696, 0.4548, 0.1696], ["O", "1a", 0.7282, 0.7749, 0.9047], ["O", "1a", 0.7348, 0.0461, 0.1589], ["O", "1a", 0.7434, 0.0822, 0.6801], ["O", "1a", 0.7909, 0.7579, 0.372], ["O", "1a", 0.7663, 0.4729, 0.664], ["O", "1a", 0.8363, 0.2481, 0.4524]], "relaxed_in": "r²SCAN+U (U = 1.7 eV on Mn and 2.5 eV on Fe)", "starting_structure": "a calculated one from the Materials Project"}, "values": {"is_altermagnet": false, "largest_spin_moment_within_a_sphere_μB": 4.09}, "ground_state": {"method": "r²SCAN+U", "program": "dft", "energy_above_hull_meV_per_atom": 43, "magnetic_order": "antiferromagnetic", "kind_of_order_is_decided_in_this_method": false}, "notes_on_the_results": {"notes": ["In the calculated order, spins are opposed in all of the Fe1–Fe2 pairs at 3.74 Å and in none of the Mn1–Mn2 pairs at 3.81 Å. An element's sites are numbered as they come in the structure. The real crystal's pattern can be another.", "It isn't an altermagnet, since a translation takes one spin's atoms to the other's, which makes the two spins' bands the same at every k-point. None of the orders that were searched is one.", "The remaining notes are on the crystal's structure and ground state.", "The magnetic order is undecided, since the lowest states are too close to rank with confidence."]}}